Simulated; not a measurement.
{"formula": "Sc8Mg", "space_group": "Fmmm", "property": "orbital make-up of the electronic states", "method": {"name": "r²SCAN, with Löwdin's projections of the states", "program": "our DFT code", "known_error": "In our tests on 61 crystals, our DFT code and VASP agreed within 0.05 eV on a centre and 1 point on a share nine times in ten, but another choice of orbitals often changes a share by 10 to 60% of itself, and typically moves a centre by 0.1 eV, or by 0.3 for an early metal's d and 0.7 for a metal's p."}, "notes": ["Our DFT code projects the states on free atoms' orbitals, made orthogonal by Löwdin's method, and our own script averages over energy, so counts and shares are approximate.", "A shell's centre is the mean energy of the middle 80% of its filled states, over all its element's atoms, and its marks are the means around their 10% and 90% points. Its count includes its share of the bonds, so a formally empty shell has one too.", "Energies are from the Fermi level, and states are counted down to −17 eV. A shell may have gaps between its marks, so its centre is a mean and needn't be a level. Weight in a distant band can pull a mark far out, and the centre too.", "Densities of states are of both spins, and are converged to about 5%, except beside narrow peaks and in dips. Those at the Fermi level are averaged over about 0.1 eV, so beside a steep edge they take in its tail.", "The rest of the states lies in shells that aren't named, such as most elements' outer s, or in no orbital, as between the atoms. Most metals' empty p shells aren't projected on, so their neighbours' counts and shares take in part of that weight.", "The d shell of Sc is wide enough to take in part of the neighbours' states, so its weight in the filled states and at the Fermi level can be too high.", "The remaining notes are on the crystal's structure and ground state.", "r²SCAN can give a metal moments that are too large, or that the real one lacks, and can choose the wrong order."], "caution": "The crystal's structure or ground state is in some doubt; see the notes after the results.", "values": {"filled_shells": {"Sc 3d": {"electrons_per_atom": 1.9, "centre_eV": -0.88, "lower_mark_eV": -2.1, "upper_mark_eV": -0.2}}, "states_at_the_fermi_level_per_eV_per_atom": 0.75, "mean_states_per_eV_per_atom_in_ranges_from_the_fermi_level": {"−1.5 to 0 eV": 1.12, "−0.3 to 0 eV": 0.95, "0 to 0.3 eV": 1.05, "0 to 1.5 eV": 1.56}, "shares_at_the_fermi_level_percent": {"Sc 3d": 81, "the rest": 19}, "states_at_the_fermi_level_per_eV_per_atom_of_its_element": {"Sc 3d": 0.68}}, "structure": {"cell": {"a": 4.748, "b": 13.173, "c": 14.29}, "sites": [["Sc", "8h", 0, 0.3316, 0], ["Sc", "8i", 0, 0, 0.3299], ["Sc", "16m", 0, 0.1689, 0.1665], ["Mg", "4a", 0, 0, 0]], "relaxed_in": "r²SCAN", "starting_structure": "a calculated one from the Alexandria database"}, "ground_state": {"method": "r²SCAN", "program": "our DFT code", "energy_above_hull_meV_per_atom": 63, "magnetic_order": "ferrimagnetic"}, "notes_on_the_results": {"notes": ["Within 1.5 eV of the Fermi level the density of states, per eV and atom and averaged over about 0.1 eV, is highest (2.19) at +1.05 eV. Within 1.5 eV of the Fermi level it is lowest (0.71) at the lower end of that range.", "The remaining notes are on the crystal's structure and ground state.", "The crystal's relaxation began in space group I4/mmm with 9 atoms in the primitive cell, and didn't keep that symmetry.", "Against the structure on which the magnetic orders were first compared, the lowest one's relaxation strains the crystal by up to 5.8%."]}, "run_times": {"this_property": ["Our DFT code, r²SCAN single point with density of states (9 atoms, 8×8×8 k-mesh, 16×16×16 k-mesh for the density of states, spin-polarised): 94 s on 16 vCPUs (AMD EPYC)."]}}